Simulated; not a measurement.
{"formula": "C17H16N4O2", "space_group": "P-1", "property": "effective masses", "method": {"name": "r²SCAN+rVV10 without spin–orbit coupling or phonons, as the bare bands' conductivity masses, averaged over each edge's carriers at 300 K", "program": "The DFT code and BoltzTraP2 26.3.1", "known_error": "We have no test on crystals of molecules, whose masses depend strongly on the functional, and whose real carriers often hop as small polarons."}, "notes": ["A carrier's mass is the harmonic mean over directions.", "The distance to the next band is the least at one k-point, among the states within 0.1 eV of the edge.", "Values are capped at 50 mₑ. A heavier mass is only rough, and the interpolation's noise can make it far too light.", "Coordinates of k are in the reciprocal axes of the conventional cell.", "The remaining notes are on the crystal's structure and ground state.", "In a crystal of molecules, the gap in r²SCAN+rVV10 was typically 35 to 45% narrower than by G₀W₀ in our tests."], "caution": "The crystal's structure or ground state is in some doubt; see the notes after the results.", "values": {"electron_mass_mₑ": 2.2, "electron_masses_by_direction_mₑ": {"at 3° from a": 1.1, "at 8° from [01−1]": 3.2, "at 6° from [011]": 6.0}, "electron_density_of_states_mass_mₑ": 2.1, "effective_density_of_conduction_states_at_300_K_per_cm3": 7.9e+19, "conduction_bottom_at": "zone-boundary point k = (0, 0, 0.5)", "distance_to_the_next_conduction_band_eV": 0.01, "hole_mass_mₑ": 2.9, "hole_masses_by_direction_mₑ": {"along a": 0.98, "at 5° from [011]": "over 50", "along [01−1]": "over 50"}, "hole_density_of_states_mass_mₑ": 5.5, "effective_density_of_valence_states_at_300_K_per_cm3": 3.2e+20, "valence_top_at": "zone-boundary point k = (0.5, 0, 0)", "distance_to_the_next_valence_band_eV": 0.02}, "structure": {"cell": {"a": 4.749, "b": 12.951, "c": 13.659, "alpha": 120.85, "beta": 90.42, "gamma": 91.98}, "sites": [["C", "2i", 0.0508, 0.1283, 0.3584], ["C", "2i", 0.0479, 0.3187, 0.5338], ["C", "2i", 0.0629, 0.6287, 0.8558], ["C", "2i", 0.113, 0.8281, 0.9739], ["C", "2i", 0.152, 0.2041, 0.4694], ["C", "2i", 0.1556, 0.6435, 0.5131], ["C", "2i", 0.1535, 0.8342, 0.6887], ["C", "2i", 0.2189, 0.2514, 0.1666], ["C", "2i", 0.2296, 0.2933, 0.8546], ["C", "2i", 0.2577, 0.1695, 0.7959], ["C", "2i", 0.2572, 0.7195, 0.625], ["C", "2i", 0.3471, 0.4976, 0.8841], ["C", "2i", 0.3866, 0.3651, 0.8245], ["C", "2i", 0.3953, 0.8119, 0.3227], ["C", "2i", 0.4245, 0.688, 0.264], ["C", "2i", 0.4435, 0.1166, 0.7066], ["C", "2i", 0.4744, 0.6737, 0.6718], ["H", "2i", 0.1319, 0.0393, 0.3073], ["H", "2i", 0.124, 0.3785, 0.6209], ["H", "2i", 0.0806, 0.3335, 0.9227], ["H", "2i", 0.1303, 0.1145, 0.819], ["H", "2i", 0.2128, 1.0072, 0.0726], ["H", "2i", 0.2365, 0.5543, 0.4616], ["H", "2i", 0.23, 0.8937, 0.7758], ["H", "2i", 0.312, 0.1752, 0.506], ["H", "2i", 0.2467, 0.8521, 0.3911], ["H", "2i", 0.2785, 0.534, 0.9715], ["H", "2i", 0.3001, 0.6319, 0.2866], ["H", "2i", 0.426, 0.9091, 0.0914], ["H", "2i", 0.3463, 0.3589, 0.3845], ["H", "2i", 0.3872, 0.5992, 0.6801], ["H", "2i", 0.4599, 0.0196, 0.6595], ["H", "2i", 0.5375, 0.5478, 0.8855], ["O", "2i", 0.1273, 0.5158, 0.8203], ["O", "2i", 0.4263, 0.2295, 0.2186], ["N", "2i", 0.1055, 0.1525, 0.0769], ["N", "2i", 0.1454, 0.3639, 0.2069], ["N", "2i", 0.2017, 0.718, 0.9444], ["N", "2i", 0.2484, 0.9239, 0.0605]], "relaxed_in": "r²SCAN+rVV10", "starting_structure": "a measured one from the Crystallography Open Database"}, "ground_state": {"method": "r²SCAN+rVV10", "program": "dft", "energy_above_hull_meV_per_atom": 191, "magnetic_order": "none"}, "notes_on_the_results": {"notes": ["Holes, whose edge lies at the zone-boundary point k = (0.5, 0, 0): 0.98 mₑ along a, 160 at 5° from [011] and 1200 along [01−1], with a harmonic mean of 2.91. Their density-of-states mass, with all bands and valleys, is 5.49 mₑ. At the edge's own wavevector, the next band lies 0.04 eV lower. Among the states within 0.1 eV of the edge, that vertical distance falls to about 0.02 eV.", "The remaining notes are on the crystal's structure and ground state.", "Its volume ends 11% smaller and its cell's a ends 9% shorter than in the measured structure from which it began. The calculation leaves out thermal and zero-point expansion."]}, "run_times": {"this_property": ["r²SCAN+rVV10 single point with band energies, 5 runs (78 atoms, 16 k-points): from 31 s (bands at 41 k-points) to 2.4 min (bands at 285 k-points) on 16 vCPUs (Intel Xeon), summing to 8.5 min.", "BoltzTraP2, band interpolation and Boltzmann transport (78 atoms, 12 bands, 556 irreducible k-points): 9 s on 4 vCPUs (Intel Xeon).", "Together these used 2.3 vCPU-hours."]}}